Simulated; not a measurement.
{"formula": "Rb2PtCl6", "space_group": "Fm-3m", "property": "phonon spectrum", "method": {"name": "harmonic phonons by finite displacements in r²SCAN+rVV10", "program": "The DFT code for the forces and phonopy 4.13 for the interpolation, with our own scripts for the force constants and sums", "known_error": "In our tests of r²SCAN on insulators without moments, the highest optical frequency at Γ, without any longitudinal shift, was typically 1.3% from the measured one (91 crystals) and the entropy at 298 K 1.2% (62), with nine in ten within about 6 and 4%, but one soft polar mode was 30% too low."}, "notes": ["The force constants are from frozen waves at 6 distinct wavevectors, on a superlattice that is at least 19 Å across.", "The LO–TO splitting is from Born charges and ε∞ found by perturbation theory with r²SCAN.", "The sums over the modes are given whether or not the crystal survives to each temperature, and leave out anharmonicity and thermal expansion.", "An instability between the calculated wavevectors could be missed, as could a weak one to a uniform strain.", "The Debye temperature is that of a Debye spectrum with the same mean frequency, and can lie far from the usual one, which rests on the sound waves.", "The dispersion's lines are in the reciprocal axes of the conventional cell, and run from Γ up to the wave that doubles the primitive cell. A point with * is interpolated, which is least sure for the lowest branches, and can make a real mode imaginary. At ζ = 0 the longitudinal modes have their shift for that direction.", "The values leave out spin–orbit coupling.", "The remaining notes are on the crystal's structure and ground state.", "In our tests on compounds of Rh, Ir, Pd, Pt or Au with oxygen or a halogen, the gap in r²SCAN+rVV10 was typically 30 to 50% narrower than HSE06's, which may itself be too wide.", "With spin–orbit coupling a gap in r²SCAN+rVV10 is usually too narrow, so it needn't be nearer the real one than the gap without."], "structure": {"cell": {"a": 9.824}, "sites": [["Rb", "8c", 0.25, 0.25, 0.25], ["Pt", "4a", 0, 0, 0], ["Cl", "24e", 0.2374, 0, 0]], "relaxed_in": "r²SCAN+rVV10", "starting_structure": "a measured one from the Crystallography Open Database"}, "values": {"has_imaginary_modes": false, "highest_frequency_cm-1": 344, "optical_frequencies_at_gamma_cm-1": [59, 59, 59, 66, 66, 66, 74, 74, 74, 151, 151, 151, 171, 171, 171, 186, 186, 186, 314, 314, 329, 329, 329, 343], "frequencies_at_zone_boundary_cm-1": {"L": [33, 33, 55, 55, 67, 72, 73, 73, 73, 80, 84, 84, 146, 155, 155, 165, 165, 167, 182, 182, 190, 317, 317, 319, 319, 339, 343], "X": [49, 49, 54, 54, 60, 65, 67, 75, 75, 88, 93, 93, 152, 153, 153, 159, 159, 172, 183, 183, 184, 314, 321, 325, 326, 326, 338]}, "dispersion_cm-1": {"(ζ, 0, 0)": {"ζ = 0": [0, 0, 0, 59, 59, 59, 66, 66, 66, 74, 74, 91, 151, 151, 151, 171, 171, 171, 186, 186, 187, 314, 314, 329, 329, 340, 343], "ζ = 1/2": [30, 30, 44, 60, 61, 61, 65, 71, 71, 81, 81, 91, 151, 151, 152, 166, 166, 172, 185, 185, 186, 314, 317, 328, 328, 333, 341], "ζ = 1": [49, 49, 54, 54, 60, 65, 67, 75, 75, 88, 93, 93, 152, 153, 153, 159, 159, 172, 183, 183, 184, 314, 321, 325, 326, 326, 338]}, "(ζ, ζ, 0)": {"ζ = 0": [0, 0, 0, 59, 59, 59, 66, 66, 66, 74, 74, 91, 151, 151, 151, 171, 171, 171, 186, 186, 187, 314, 314, 329, 329, 340, 343], "ζ = 1/2": [33, 43, 56, 56, 59, 65, 72, 73, 77, 83, 83, 84, 149, 151, 156, 166, 166, 167, 182, 185, 188, 316, 316, 319, 327, 337, 340], "ζ = 1": [49, 49, 54, 54, 60, 65, 67, 75, 75, 88, 93, 93, 152, 153, 153, 159, 159, 172, 183, 183, 184, 314, 321, 325, 326, 326, 338]}, "(ζ, ζ, ζ)": {"ζ = 0": [0, 0, 0, 59, 59, 59, 66, 66, 66, 74, 74, 91, 151, 151, 151, 171, 171, 171, 186, 186, 187, 314, 314, 329, 329, 340, 343], "ζ = 1/4*": [22, 22, 41, 59, 59, 66, 69, 69, 69, 78, 78, 88, 149, 153, 153, 169, 169, 169, 184, 184, 188, 315, 315, 325, 325, 340, 344], "ζ = 1/2": [33, 33, 55, 55, 67, 72, 73, 73, 73, 80, 84, 84, 146, 155, 155, 165, 165, 167, 182, 182, 190, 317, 317, 319, 319, 339, 343]}}, "density_of_states": {"bin_width_cm-1": 20, "percent_of_modes": [0, 4, 11, 18, 10, 0, 0, 11, 11, 11, 0, 0, 0, 0, 0, 8, 12, 2]}, "mean_frequency_cm-1": 157, "mean_frequency_by_element_cm-1": {"Rb": 69, "Pt": 153, "Cl": 187}, "debye_temperature_of_the_mean_frequency_K": 302, "widest_gap_cm-1": 124, "branch_groups": [{"branches": 12, "range_cm-1": [0, 93], "kinetic_energy_percent": {"Rb": 49, "Cl": 37, "Pt": 14}}, {"branches": 6, "range_cm-1": [146, 172], "kinetic_energy_percent": {"Cl": 99}}, {"branches": 3, "range_cm-1": [181, 190], "kinetic_energy_percent": {"Cl": 82, "Pt": 17}}, {"branches": 6, "range_cm-1": [314, 344], "kinetic_energy_percent": {"Cl": 86, "Pt": 14}}], "zero_point_energy_meV_per_atom": 29.2, "vibrational_free_energy_meV_per_atom": {"50 K": 28, "100 K": 22, "200 K": -2, "298 K": -36, "600 K": -185, "1000 K": -442}, "vibrational_entropy_J_per_K_mol_atoms": {"50 K": 6.6, "100 K": 15.8, "200 K": 29.3, "298 K": 38.3, "600 K": 55.2, "1000 K": 67.8}, "isochoric_heat_capacity_J_per_K_mol_atoms": {"50 K": 9.9, "100 K": 16.6, "200 K": 21.8, "298 K": 23.4, "600 K": 24.5, "1000 K": 24.8}, "isochoric_specific_heat_at_298_K_J_per_g_K": 0.364, "mean_on_site_force_constant_N_per_m": {"Rb": 26, "Pt": 435, "Cl": 93}, "rms_displacement_along_one_axis_at_298_K_Å": {"Rb": 0.155, "Pt": 0.11, "Cl": 0.148}, "rms_displacement_along_one_axis_at_0_K_Å": {"Rb": 0.056, "Pt": 0.034, "Cl": 0.061}}, "measured": ["Measured: standard entropy 406 J/(mol K) (298 K).", "Measured: standard entropy 406 J/(mol K), or 45.1 J/(K·mol of atoms) (298 K)."], "ground_state": {"method": "r²SCAN+rVV10", "program": "dft", "energy_above_hull_meV_per_atom": 0, "magnetic_order": "none"}, "notes_on_the_results": {"notes": ["The optical frequencies at Γ are without the shift of the longitudinal modes, which takes none above the highest.", "The zone's boundary is listed only where a wave doubles the cell. The softest mode there has 39% of its kinetic energy on Pt, 39% on Cl and 22% on Rb, and moves the atoms mostly across the wavevector."]}, "run_times": {"this_property": ["r²SCAN+rVV10 single point (9 atoms, 128 k-points): 8 s on 4 vCPUs (AMD EPYC).", "r²SCAN+rVV10 single point, 22 runs: from 9 s (9 atoms, 128 k-points) to 38 s (36 atoms, 32 k-points) on 16 vCPUs (AMD EPYC), summing to 8.9 min.", "r²SCAN DFPT permittivity and Born charges with their ground state (9 atoms, 4×4×4 k-mesh, further k-points of its own for the field's response): 17 s on 4 vCPUs (AMD EPYC).", "phonopy, phonon spectrum and thermal properties from given force constants (9 atoms): 3 s on 4 vCPUs (AMD EPYC).", "phonopy, phonon density of states from given force constants (9 atoms): 3 s on 4 vCPUs (AMD EPYC).", "phonopy, phonon dispersion from given force constants (9 atoms): 2 s on 4 vCPUs (AMD EPYC).", "Together these used 2.4 vCPU-hours."]}}